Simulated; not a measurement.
{"formula": "Zn2NCl", "space_group": "Pna2_1", "property": "electronic permittivity and Born charges", "method": {"name": "HSE06 perturbation theory, with the ions held, on the structure from r²SCAN", "program": "dft", "known_error": "In our tests of HSE06 on 19 crystals without moments, the electronic permittivity was typically 2% from the measured one, and at worst 35% too low."}, "notes": ["The indices and the reflectance, at normal incidence, hold well below the gap and above the vibrations, and the polarisability is by Clausius and Mossotti's relation. A single permittivity is a mean over directions, and the single index and the reflectance follow from the mean electronic permittivity. The principal indices are listed lowest first, and the birefringence is their spread.", "Tensors have x along a and y in the plane of a and b, and a Born tensor is that of the atom at its site's listed position, with a row for each direction of the field. An element's sites are numbered in the structure's order.", "The structure's stability wasn't tested in HSE06.", "The remaining notes are on the crystal's structure and ground state.", "The gap in r²SCAN is typically 20 to 30% too narrow, by our tests."], "values": {"electronic_permittivity": 4.07, "refractive_index": 2.02, "principal_refractive_indices": [1.99, 2.023, 2.037], "birefringence": 0.047, "reflectance_below_the_gap": 0.114, "electronic_polarisability_Å3_per_formula_unit": 8.14, "electronic_permittivity_tensor": [[3.96, 0, 0], [0, 4.09, 0], [0, 0, 4.15]], "born_charges_e": [{"site": "Zn1", "mean": 1.68, "tensor": [[1.39, 0.29, 0], [0.28, 1.58, -0.29], [-0.01, -0.32, 2.08]]}, {"site": "Zn2", "mean": 1.97, "tensor": [[2.12, -0.02, 0.04], [-0.08, 2.13, 0.1], [0.02, 0.07, 1.66]]}, {"site": "N", "mean": -2.09, "tensor": [[-2.13, -0.1, -0.03], [0.08, -2.05, -0.05], [0.05, 0.08, -2.08]]}, {"site": "Cl", "mean": -1.57, "tensor": [[-1.38, -0.13, 0.04], [-0.12, -1.67, -0.08], [0.04, -0.07, -1.66]]}]}, "structure": {"cell": {"a": 6.117, "b": 7.412, "c": 5.95}, "sites": [["Zn", "4a", 0.0169, 0.0263, 0], ["Zn", "4a", 0.1096, 0.6671, 0.1895], ["N", "4a", 0.082, 0.1288, 0.7237], ["Cl", "4a", 0.0856, 0.615, 0.733]], "relaxed_in": "r²SCAN", "starting_structure": "a calculated one from the Materials Project"}, "ground_state": {"method": "r²SCAN", "program": "dft", "energy_above_hull_meV_per_atom": 0, "magnetic_order": "none"}, "run_times": {"this_property": ["HSE06 single point (16 atoms, 3×3×3 k-mesh): 20 s on 16 vCPUs (AMD EPYC).", "HSE06 DFPT permittivity and Born charges with their ground state (16 atoms, 3×3×3 k-mesh, further k-points of its own for the field's response): 74 s on 16 vCPUs (AMD EPYC).", "Together these used 25 vCPU-minutes."]}}